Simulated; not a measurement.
{"formula": "Ba4MgU3O12", "space_group": "C2/m", "property": "Bader charges", "method": {"name": "r²SCAN+U (U = 1 eV on uranium), with Bader's analysis of the density", "program": "our DFT code", "known_error": "In our tests on over 100 crystals, our DFT code's and VASP's mean charges of an element differed by 0.01 e in the median, and by about 0.3 e at most, in perchlorates, where our DFT code's match a calculation with all the electrons."}, "notes": ["Sites are numbered by element in the order of the structure's list, and are given only where an element's atoms differ by 0.05 e or more.", "A Bader charge is not an oxidation state: in a salt it's usually smaller, and in an alloy it also counts how the atoms share the space.", "Our own script averages the atoms' charges, and gives any maximum of the density on a bond between two like atoms of a non-metal or metalloid to those atoms.", "The values leave out spin–orbit coupling.", "The remaining notes are on the crystal's structure and ground state.", "The ground state's moments on uranium are the spins alone, without the orbital moments that spin–orbit coupling brings. The real moments on uranium, and their order, may be quite different, or they may vanish.", "The ground state's band edges weren't searched for again with spin–orbit coupling, so its gap with that may be too wide. The ground state's two gaps alone don't show whether spin–orbit coupling has inverted the bands.", "In our tests on UO₂, CeO₂ and CeF₃, the gap in r²SCAN+U was about 1 to 3 eV too narrow (against the measured gaps in Chen and Kaltsoyannis, J. Phys. Chem. C 126, 11426, 2022; Lukens et al., Chemical Science, 2023; and Itoh et al., Journal of Luminescence, 2009).", "With spin–orbit coupling a gap in r²SCAN+U is usually too narrow, unless the bands are inverted, so it needn't be nearer the real one than the gap without.", "r²SCAN+U can choose the wrong magnetic order, or give one to a crystal that really has none.", "With a U, an order of the f orbitals can distort a crystal far more than it really does."], "caution": "The crystal's structure or ground state is in some doubt; see the notes after the results.", "values": {"mean_charges_e": {"Ba": 1.58, "Mg": 1.77, "U": 2.66, "O": -1.34}, "charges_of_unlike_sites_e": {"U1": 2.74, "U2": 2.75, "U3": 2.5, "U4": 2.74, "O1": -1.31, "O2": -1.36, "O3": -1.32, "O4": -1.31, "O5": -1.4, "O6": -1.35, "O7": -1.32}, "mean_basin_volumes_Å3": {"Ba": 23.7, "Mg": 5.4, "U": 15.3, "O": 14.9}}, "structure": {"cell": {"a": 12.327, "b": 12.208, "c": 8.651, "beta": 90.03}, "sites": [["Ba", "4i", 0.2472, 0, 0.2445], ["Ba", "4i", 0.2533, 0, 0.7481], ["Ba", "8j", 0.0032, 0.2498, 0.2471], ["Mg", "2a", 0, 0, 0], ["Mg", "2d", 0, 0.5, 0.5], ["U", "2b", 0, 0.5, 0], ["U", "2c", 0, 0, 0.5], ["U", "4e", 0.25, 0.25, 0], ["U", "4f", 0.25, 0.25, 0.5], ["O", "4i", 0.0316, 0, 0.7349], ["O", "4i", 0.469, 0, 0.2436], ["O", "8j", 0.1219, 0.3775, 0.0407], ["O", "8j", 0.1248, 0.1242, 0.4576], ["O", "8j", 0.1258, 0.1259, 0.0311], ["O", "8j", 0.1297, 0.3716, 0.468], ["O", "8j", 0.2133, 0.2479, 0.7412]], "relaxed_in": "r²SCAN+U (U = 1 eV on uranium)", "starting_structure": "a calculated one from the Alexandria database"}, "ground_state": {"method": "r²SCAN+U", "program": "our DFT code", "energy_above_hull_meV_per_atom": 18, "magnetic_order": "ferromagnetic", "kind_of_order_is_decided_in_this_method": false}, "notes_on_the_results": {"notes": ["The remaining notes are on the crystal's structure and ground state.", "The crystal's relaxation began in space group Im-3m with 20 atoms in the primitive cell, and didn't keep that symmetry.", "The magnetic order is undecided, since the lowest states are too close to rank with confidence.", "The gap depends on the order: in r²SCAN+U and on the same k-points, another state, with a net moment of 2.0 μB per formula unit, has a gap that is 0.19 eV wider."]}, "run_times": {"this_property": ["Our DFT code, r²SCAN+U single point with Bader charges (40 atoms, 54 k-points, spin-polarised): 9.3 min on 16 vCPUs (Intel Xeon)."]}}